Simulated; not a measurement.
{"material": "amorphous SiO₂/largely crystalline HfO₂ with an oxide layer of 75% Al and 25% Ca", "family": "dipole layers between amorphous silica and largely crystalline hafnia", "design": {"dopant": "Ca", "codopant": "Al", "share": 75}, "added_cations_1e14_per_cm2": {"Al": 5.44, "Ca": 1.81}, "method": "Learned potentials made this structure. NEP89 quenched the two films, and PET-MAD relaxed them, and then, with every mass set to 25 u, melted the middle of the stack at 5000 K, held it at 3200 K for 4.5 ps, cooled it to 1400 K in 9 ps and then to 100 K, and relaxed it. r²SCAN at 500 eV (PAW, Γ point, dipole correction) then relaxed it for up to 12 steps, towards 0.12 eV/Å. Atoms tagged 0 stayed where the potentials put them, and those tagged 2 moved as one body. The undoped stacks' and crystalline oxides' values were calculated beforehand in the DFT code, with the same PAW files. A threshold shift is the vacuum step of a blank, which is the same stack with a layer of HfO₂, less this stack's.", "check_against_measurements": "This method missed its check: for six elements, differences between mean shifts were 0.32 V off, where 0.25 was allowed and predicting no change gives 0.44. That supports a large change's direction, and not its size. The other quantities are unchecked. Measured with Al alone, in other stacks: +40 mV for each 10¹⁴/cm² (Suarez-Segovia et al., IEEE Electron Device Letters), and +0.12 V for 0.56 nm of its oxide (Zheng et al., IEEE Transactions on Electron Devices, 2022). No measured shift was compared for Ca.", "limits": "There is no silicon channel, gate metal or fixed charge, and the layer was put at the interface by hand. The potentials have no explicit long-range electrostatics. PET-MAD's energies favour large dipoles more than r²SCAN's do, so it probably exaggerates differences between layers. The slab's free faces can set its gap. The melt's height is fixed by an assumed volume for each oxide, which the added thickness mostly repeats.", "note": "This is one small glass. Its step scatters from glass to glass by 0.6 to 1.2 V, depending on the layer, so only the mean of many is a prediction. A state's shares are as the DFT code divides it among the atoms, and another division would give other shares.", "zero_of_the_shifts": "The blank only adds HfO₂ to HfO₂, which should shift nothing, yet its vacuum step lies 0.26 ± 0.05 V from that of the stack with no layer, for an unknown cause. So the zero of these shifts is unsure by about that much, and those from the blank were mostly more negative than the measured ones. This layer's mean shift is negative from the blank and positive from the stack with no layer, so the calculation doesn't show which way it moves a threshold.", "threshold_shift_of_all_cells_V": {"mean": -0.211, "standard_error": 0.076, "cells": 126, "mean_from_the_stack_with_no_layer": 0.06}, "r2SCAN": {"vacuum_step_hafnia_less_silica_eV": -1.415, "slab_gap_eV": 4.387, "highest_filled_state_shares": {"O": 0.95, "Si": 0.0, "Hf": 0.04, "Ca": 0.0, "Al": 0.0}, "lowest_empty_state_shares": {"O": 0.41, "Si": 0.0, "Hf": 0.59, "Ca": 0.0, "Al": 0.0}, "threshold_shift_V": -0.443, "largest_force_left_eV_per_angstrom": 0.068, "dopants": {"Al": {"effective_coordination_number": 4.04, "oxygen_bond_angstrom": 1.785, "share_of_its_oxygens_on_Si": 0.31, "share_of_its_oxygens_on_Hf": 0.5}, "Ca": {"effective_coordination_number": 4.51, "oxygen_bond_angstrom": 2.34, "share_of_its_oxygens_on_Si": 0.22, "share_of_its_oxygens_on_Hf": 0.78}}, "Si_O_Si_bridges": 43, "oxygens_on_one_Si": 10, "O_O_bonds": 0}, "structure_from_the_learned_potentials": {"cell_angstrom": [10.5, 10.5, 29.0], "elements": "O O Si O Si O O O O O Si Si O O O O O O O Si O O Si O O O O O Si O O O O Si O Si O Si O O Si O O O Si O O O Si O Si Si Si Si Si O O O O O O O O O Si Si Si Si O Si O Si Hf O O O Hf Hf O O O O O O Hf Hf O O O O O O O O O O O O O O O Hf Hf O O Hf Hf O O Hf Hf O O O Hf O O Hf Hf Hf O Hf O O O O O Hf O O Hf Hf O Hf O O O O Hf Hf O O Hf Hf Ca Al Al Al O Al O O Al Al O O O Ca O O O O O", "tags": "0001001101111000001110110011010100000101011001001011111111001111100000001122122121212221211112212222221121111222212211221121211222112111121211121111111111111111111", "positions_angstrom": [[3.497, 2.172, 6.562], [4.709, 10.22, 8.889], [0.591, 2.062, 8.924], [7.393, 2.51, 9.768], [2.102, 1.363, 6.572], [1.678, 7.81, 5.464], [0.687, 1.968, 10.531], [3.342, 3.999, 12.037], [9.574, 1.588, 8.58], [8.648, 0.253, 10.688], [6.977, 4.058, 10.055], [9.517, 5.183, 11.682], [5.748, 4.147, 11.116], [1.025, 2.388, 5.906], [9.637, 4.157, 6.655], [4.038, 8.484, 6.116], [7.383, 0.137, 8.531], [5.687, 0.768, 6.722], [5.028, 8.338, 10.811], [4.513, 5.031, 11.687], [10.207, 6.195, 10.619], [10.448, 8.305, 9.197], [4.664, 1.023, 9.932], [8.229, 4.676, 10.828], [1.365, 6.654, 7.845], [8.922, 6.267, 8.275], [8.315, 8.037, 10.389], [2.386, 8.013, 10.11], [2.509, 8.99, 6.222], [9.706, 9.151, 12.523], [2.26, 10.498, 5.697], [3.513, 1.594, 10.939], [4.19, 7.248, 8.493], [8.236, 1.189, 9.399], [9.948, 6.637, 5.929], [6.011, 10.142, 7.863], [7.526, 5.428, 6.235], [3.914, 7.479, 10.042], [5.747, 3.474, 6.637], [4.689, 9.239, 13.168], [4.978, 2.168, 7.176], [9.069, 5.889, 13.033], [0.075, 4.004, 12.0], [4.911, 2.234, 8.819], [9.001, 5.64, 6.784], [7.13, 9.214, 12.292], [5.216, 6.1, 6.597], [1.629, 1.094, 8.12], [0.42, 2.433, 12.07], [0.963, 3.523, 8.284], [5.594, 9.461, 11.857], [9.406, 7.138, 9.576], [5.639, 2.422, 14.552], [3.3, 2.424, 12.331], [8.502, 9.305, 11.421], [3.904, 5.984, 10.588], [5.309, 7.171, 15.088], [9.816, 7.801, 14.901], [6.573, 4.87, 8.69], [2.074, 9.091, 7.775], [6.898, 1.784, 13.798], [5.645, 0.417, 11.104], [1.814, 2.123, 12.872], [4.323, 2.237, 13.605], [9.849, 9.262, 14.142], [6.244, 4.941, 7.083], [4.938, 7.596, 7.125], [1.471, 7.997, 8.77], [6.199, 8.6, 7.397], [1.042, 6.544, 6.246], [1.518, 5.007, 5.962], [0.704, 3.779, 6.681], [9.806, 8.938, 19.396], [10.076, 10.085, 17.667], [6.331, 6.423, 21.721], [9.831, 3.9, 21.531], [2.899, 9.374, 19.349], [8.081, 5.308, 22.013], [8.077, 9.187, 23.467], [6.767, 4.682, 17.577], [6.331, 3.898, 21.529], [8.084, 5.115, 19.853], [2.831, 6.422, 21.722], [8.583, 10.137, 14.758], [4.58, 5.308, 22.013], [1.079, 0.06, 21.999], [8.084, 6.748, 23.533], [2.686, 4.49, 17.829], [9.83, 1.179, 21.713], [7.789, 2.548, 19.135], [3.841, 7.676, 19.038], [9.784, 1.705, 12.945], [5.123, 2.585, 18.852], [4.578, 9.188, 23.471], [4.581, 6.747, 23.536], [1.276, 5.087, 19.915], [6.328, 9.151, 21.517], [4.579, 3.934, 23.482], [9.831, 6.425, 21.711], [4.578, 1.492, 23.527], [9.831, 9.154, 21.515], [6.331, 7.897, 23.103], [2.385, 6.378, 18.724], [6.61, 7.551, 17.847], [2.831, 9.148, 21.517], [6.457, 1.57, 17.718], [6.524, 9.004, 19.335], [9.616, 4.496, 17.692], [8.148, 5.954, 15.877], [1.079, 5.308, 22.012], [9.831, 7.896, 23.098], [1.081, 3.934, 23.484], [1.08, 1.491, 23.53], [1.931, 7.001, 16.821], [2.831, 7.897, 23.104], [2.83, 1.175, 21.711], [8.095, 10.227, 19.848], [0.698, 8.653, 16.578], [9.83, 2.641, 23.111], [6.33, 2.641, 23.109], [6.5, 10.138, 17.61], [8.673, 1.664, 14.567], [8.079, 3.934, 23.485], [4.398, 4.982, 19.879], [2.829, 3.898, 21.528], [4.707, 10.157, 19.844], [2.16, 9.836, 17.454], [4.579, 0.059, 21.997], [1.076, 6.747, 23.533], [6.33, 1.175, 21.715], [8.183, 6.372, 18.078], [2.733, 3.4, 19.435], [8.08, 1.492, 23.531], [0.992, 1.049, 18.009], [0.692, 2.566, 19.359], [0.735, 2.393, 16.441], [0.578, 5.304, 15.27], [1.079, 9.187, 23.469], [9.467, 3.558, 19.464], [8.08, 0.062, 21.998], [8.213, 7.718, 19.708], [2.837, 1.744, 18.279], [6.169, 4.13, 19.414], [2.83, 2.641, 23.107], [6.938, 8.515, 15.847], [4.199, 7.691, 13.795], [9.488, 6.052, 14.688], [7.614, 4.191, 16.05], [4.866, 5.96, 12.984], [5.044, 5.468, 14.732], [1.2, 7.937, 19.314], [2.574, 7.313, 14.149], [10.435, 3.928, 16.209], [2.203, 6.08, 15.299], [6.12, 4.038, 14.854], [7.753, 2.31, 16.393], [3.491, 4.876, 15.247], [3.084, 2.859, 16.235], [1.056, 10.433, 19.873], [9.101, 3.721, 15.027], [5.195, 1.872, 16.012], [0.658, 9.834, 14.906], [9.707, 7.615, 17.633]]}, "structure_after_r2SCAN": {"cell_angstrom": [10.5, 10.5, 29.0], "elements": "O O Si O Si O O O O O Si Si O O O O O O O Si O O Si O O O O O Si O O O O Si O Si O Si O O Si O O O Si O O O Si O Si Si Si Si Si O O O O O O O O O Si Si Si Si O Si O Si Hf O O O Hf Hf O O O O O O Hf Hf O O O O O O O O O O O O O O O Hf Hf O O Hf Hf O O Hf Hf O O O Hf O O Hf Hf Hf O Hf O O O O O Hf O O Hf Hf O Hf O O O O Hf Hf O O Hf Hf Ca Al Al Al O Al O O Al Al O O O Ca O O O O O", "tags": "0001001101111000001110110011010100000101011001001011111111001111100000001122122121212221211112212222221121111222212211221121211222112111121211121111111111111111111", "positions_angstrom": [[3.497, 2.172, 6.562], [4.709, 10.22, 8.889], [0.591, 2.062, 8.924], [7.361, 2.48, 9.758], [2.102, 1.363, 6.572], [1.678, 7.81, 5.464], [0.685, 1.969, 10.522], [3.302, 3.935, 11.941], [9.574, 1.588, 8.58], [8.626, 0.237, 10.68], [6.963, 4.028, 10.031], [9.496, 5.154, 11.624], [5.74, 4.104, 11.092], [1.025, 2.388, 5.906], [9.637, 4.157, 6.655], [4.038, 8.484, 6.116], [7.383, 0.137, 8.531], [5.687, 0.768, 6.722], [4.991, 8.304, 10.824], [4.476, 4.97, 11.616], [10.202, 6.193, 10.604], [10.448, 8.305, 9.197], [4.643, 1.008, 9.922], [8.25, 4.627, 10.742], [1.365, 6.654, 7.845], [8.922, 6.267, 8.275], [8.268, 8.021, 10.321], [2.374, 7.992, 10.114], [2.509, 8.99, 6.222], [9.69, 9.048, 12.423], [2.26, 10.498, 5.697], [3.428, 1.532, 10.866], [4.19, 7.248, 8.493], [8.236, 1.189, 9.399], [9.948, 6.637, 5.929], [6.011, 10.142, 7.863], [7.526, 5.428, 6.235], [3.893, 7.446, 10.036], [5.747, 3.474, 6.637], [4.686, 9.149, 13.201], [4.978, 2.168, 7.176], [8.95, 5.846, 12.94], [0.05, 3.988, 11.997], [4.911, 2.234, 8.819], [9.001, 5.64, 6.784], [7.101, 9.17, 12.252], [5.216, 6.1, 6.597], [1.629, 1.094, 8.12], [0.384, 2.415, 12.054], [0.963, 3.523, 8.284], [5.553, 9.426, 11.869], [9.404, 7.138, 9.562], [5.594, 2.279, 14.423], [3.236, 2.368, 12.252], [8.463, 9.271, 11.366], [3.884, 5.93, 10.519], [5.179, 7.011, 15.059], [9.774, 7.657, 14.789], [6.573, 4.87, 8.69], [2.074, 9.091, 7.775], [6.842, 1.607, 13.685], [5.575, 0.392, 11.132], [1.771, 2.104, 12.866], [4.275, 2.123, 13.486], [9.837, 9.124, 14.038], [6.244, 4.941, 7.083], [4.938, 7.596, 7.125], [1.471, 7.997, 8.77], [6.199, 8.6, 7.397], [1.042, 6.544, 6.246], [1.518, 5.007, 5.962], [0.704, 3.779, 6.681], [9.74, 8.699, 19.209], [10.013, 9.837, 17.478], [6.244, 6.179, 21.521], [9.744, 3.656, 21.331], [2.825, 9.15, 19.155], [7.994, 5.064, 21.813], [7.99, 8.943, 23.267], [6.665, 4.506, 17.406], [6.244, 3.655, 21.329], [7.996, 4.893, 19.673], [2.744, 6.179, 21.523], [8.576, 9.995, 14.655], [4.493, 5.065, 21.813], [0.992, -0.184, 21.799], [7.997, 6.504, 23.333], [2.571, 4.254, 17.616], [9.743, 0.936, 21.513], [7.697, 2.349, 18.945], [3.795, 7.474, 18.831], [9.747, 1.639, 12.872], [5.019, 2.386, 18.691], [4.491, 8.944, 23.271], [4.494, 6.504, 23.336], [1.2, 4.846, 19.715], [6.241, 8.907, 21.318], [4.492, 3.69, 23.282], [9.744, 6.182, 21.511], [4.491, 1.248, 23.328], [9.744, 8.91, 21.316], [6.244, 7.654, 22.904], [2.361, 6.14, 18.561], [6.546, 7.371, 17.67], [2.744, 8.905, 21.317], [6.361, 1.377, 17.553], [6.438, 8.804, 19.14], [9.511, 4.297, 17.509], [8.046, 5.816, 15.729], [0.992, 5.064, 21.812], [9.744, 7.652, 22.898], [0.994, 3.69, 23.284], [0.993, 1.248, 23.33], [1.902, 6.774, 16.668], [2.744, 7.653, 22.904], [2.743, 0.931, 21.512], [8.019, 10.01, 19.644], [0.666, 8.416, 16.424], [9.744, 2.398, 22.911], [6.243, 2.397, 22.91], [6.413, 9.951, 17.414], [8.617, 1.515, 14.472], [7.992, 3.69, 23.286], [4.283, 4.79, 19.664], [2.742, 3.655, 21.328], [4.628, 9.955, 19.649], [2.108, 9.621, 17.27], [4.492, -0.185, 21.797], [0.989, 6.503, 23.333], [6.243, 0.932, 21.515], [8.105, 6.181, 17.921], [2.649, 3.166, 19.216], [7.993, 1.248, 23.332], [0.905, 0.822, 17.801], [0.59, 2.333, 19.138], [0.567, 2.168, 16.227], [0.494, 5.136, 15.118], [0.992, 8.943, 23.27], [9.381, 3.343, 19.271], [7.993, -0.182, 21.798], [8.134, 7.502, 19.541], [2.74, 1.539, 18.019], [6.067, 3.932, 19.227], [2.743, 2.397, 22.907], [6.851, 8.362, 15.69], [4.125, 7.587, 13.752], [9.408, 5.915, 14.581], [7.526, 4.042, 15.893], [4.824, 5.889, 12.914], [4.964, 5.323, 14.637], [1.154, 7.705, 19.126], [2.492, 7.173, 14.027], [10.344, 3.749, 16.037], [2.127, 5.892, 15.127], [6.051, 3.892, 14.709], [7.665, 2.155, 16.247], [3.405, 4.688, 15.067], [2.953, 2.636, 15.972], [0.973, 10.209, 19.671], [8.996, 3.597, 14.87], [5.114, 1.722, 15.869], [0.666, 9.657, 14.778], [9.671, 7.36, 17.485]]}, "run_times": ["melt and quench of 2 cells with the learned potential PET-MAD, 64 runs (163 atoms): 1,989 to 5,285 s each on 4 vCPUs (AMD EPYC, Intel Xeon).", "r²SCAN relaxation, 127 runs (163 atoms): 100 to 832 s each on 16 vCPUs (AMD EPYC, Intel Xeon).", "HSE06 single point, 4 runs (163 atoms): 403 to 799 s each on 16 vCPUs (AMD EPYC, Intel Xeon)."]}